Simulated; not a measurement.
{"formula": "C6H4Br2O", "space_group": "P2_1/c", "property": "effective masses", "method": {"name": "r²SCAN+rVV10 without spin–orbit coupling or phonons, as the bare bands' conductivity masses, averaged over each edge's carriers at 300 K", "program": "The DFT code and BoltzTraP2 26.3.1"}, "notes": ["A carrier's mass is the harmonic mean over directions.", "The distance to the next band is the least at one k-point, among the states within 0.1 eV of the edge.", "Values are capped at 50 mₑ. A heavier mass is only rough, and the interpolation's noise can make it far too light.", "Coordinates of k are in the reciprocal axes of the conventional cell.", "The remaining notes are on the crystal's structure and ground state.", "In a crystal of molecules, the gap in r²SCAN+rVV10 was typically 35 to 45% narrower than by G₀W₀ in our tests."], "caution": "Some of these results are doubtful; see the notes after them.", "structure": {"cell": {"a": 11.049, "b": 4.192, "c": 14.47, "beta": 92.24}, "sites": [["C", "4e", 0.1251, 0.0657, 0.101], ["C", "4e", 0.1557, 0.6088, 0.6804], ["C", "4e", 0.2106, 0.0903, 0.0339], ["C", "4e", 0.2688, 0.7523, 0.6934], ["C", "4e", 0.324, 0.5497, 0.5431], ["C", "4e", 0.3507, 0.7186, 0.6239], ["H", "4e", 0.0123, 0.0238, 0.2442], ["H", "4e", 0.0366, 0.1749, 0.0916], ["H", "4e", 0.2906, 0.6135, 0.2558], ["H", "4e", 0.3888, 0.5286, 0.4894], ["O", "4e", 0.0743, 0.6465, 0.7488], ["Br", "4e", 0.1691, 0.184, 0.4232], ["Br", "4e", 0.493, 0.0982, 0.3611]], "relaxed_in": "r²SCAN+rVV10", "starting_structure": "a measured one from the Crystallography Open Database"}, "values": {"electron_mass_mₑ": 2.8, "electron_masses_by_direction_mₑ": {"along b": 1.2, "along c": 4.0, "normal to the bc plane": "over 50"}, "electron_density_of_states_mass_mₑ": 3.5, "effective_density_of_conduction_states_at_300_K_per_cm3": 1.7e+20, "conduction_bottom_at": "Γ", "distance_to_the_next_conduction_band_eV": 0.0, "hole_mass_mₑ": 4.9, "hole_masses_by_direction_mₑ": {"along a": 3.5, "along b": 4.2, "normal to the ab plane": 12}, "hole_density_of_states_mass_mₑ": 6.2, "effective_density_of_valence_states_at_300_K_per_cm3": 3.9e+20, "valence_top_at": "near k = (0, 0.24, 0)", "distance_to_the_next_valence_band_eV": 0.0}, "ground_state": {"method": "r²SCAN+rVV10", "program": "dft", "energy_above_hull_meV_per_atom": 237, "magnetic_order": "none"}, "notes_on_the_results": {"notes": ["Electrons, whose edge lies at Γ: 1.23 mₑ along b, 4.00 along c and 110 normal to the bc plane, with a harmonic mean of 2.79. Their density-of-states mass, with all bands and valleys, is 3.52 mₑ. At the edge's own wavevector, the next band lies 0.08 eV higher. Among the states within 0.1 eV of the edge, that vertical distance falls to zero."], "on_the_method": {"known_error": "We have no test on crystals of molecules or on bands as narrow as its holes', whose masses depend strongly on the functional, and whose real carriers often hop as small polarons."}}, "run_times": {"this_property": ["r²SCAN+rVV10 single point with band energies, 6 runs (52 atoms, 16 k-points): from 8 s (bands at 1 k-point) to 38 s (bands at 320 k-points) on 16 vCPUs (AMD EPYC), summing to 2.7 min.", "BoltzTraP2, band interpolation and Boltzmann transport (52 atoms, 12 bands, 447 irreducible k-points): 3 s on 4 vCPUs (Intel Xeon).", "Together these used 44 vCPU-minutes."]}}